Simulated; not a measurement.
{"formula": "Sr2BN2I", "space_group": "P2_1/m", "property": "orbital make-up of the electronic states", "method": {"name": "r²SCAN, with Löwdin's projections of the states", "program": "our DFT code", "known_error": "In our tests on 61 crystals, our DFT code and VASP agreed within 0.05 eV on a centre and 1 point on a share nine times in ten, but another choice of orbitals often changes a share by 10 to 60% of itself, and typically moves a centre by 0.1 eV, or by 0.3 for an early metal's d and 0.7 for a metal's p."}, "notes": ["Our DFT code projects the states on free atoms' orbitals, made orthogonal by Löwdin's method, and our own script averages over energy, so counts and shares are approximate.", "A shell's centre is the mean energy of the middle 80% of its filled states, over all its element's atoms, and its marks are the means around their 10% and 90% points. Its count includes its share of the bonds, so a formally empty shell has one too.", "What a shell has below the lowest energy that is counted, as in the 2s bands of N, O and F, is left out, so its count can be short.", "Energies are from the valence-band top, and states are counted down to −12 eV. A shell may have gaps between its marks, so its centre is a mean and needn't be a level. Weight in a distant band can pull a mark far out, and the centre too.", "The shares of the highest filled and the lowest empty state are means over any states that are degenerate with them. Those within 0.3 eV can differ, since a flatter band nearby can outweigh that state.", "The empty d shell of Sr is projected on for the shares, and not for the counts.", "The d shell of Sr is wide enough to take in part of the neighbours' states, so its weight in the filled states can be too high.", "These states are calculated without spin–orbit coupling, which would split I 5p.", "The remaining notes are on the crystal's structure and ground state.", "The gap in r²SCAN is typically 20 to 30% too narrow, by our tests."], "caution": "Some of these results are doubtful; see the notes after them.", "values": {"filled_shells": {"B 2p": {"electrons_per_atom": 1.5, "centre_eV": -2.49, "lower_mark_eV": -3.1, "upper_mark_eV": -2.1}, "N 2p": {"electrons_per_atom": 4.5, "centre_eV": -1.72, "lower_mark_eV": -3.5, "upper_mark_eV": -0.1}, "I 5p": {"electrons_per_atom": 5.7, "centre_eV": -2.62, "lower_mark_eV": -3.4, "upper_mark_eV": -1.9}}, "shares_within_0.3_eV_of_the_valence_band_top_percent": {"N 2p": 84, "Sr 4d": 10, "I 5p": 1, "the rest": 4}, "shares_within_0.3_eV_of_the_conduction_band_bottom_percent": {"Sr 4d": 7, "N 2p": 3, "I 5p": 1, "B 2p": 1, "the rest": 89}, "shares_of_the_highest_filled_state_percent": {"N 2p": 89, "Sr 4d": 5, "I 5p": 2, "the rest": 4}, "shares_of_the_lowest_empty_state_percent": {"Sr 4d": 6, "N 2p": 1, "the rest": 92}}, "structure": {"cell": {"a": 10.323, "b": 4.225, "c": 13.294, "beta": 91.24}, "sites": [["Sr", "2e", 0.0756, 0.25, 0.4038], ["Sr", "2e", 0.1944, 0.25, 0.8842], ["Sr", "2e", 0.6044, 0.25, 0.3259], ["Sr", "2e", 0.6483, 0.25, 0.8699], ["B", "2e", 0.1613, 0.25, 0.6474], ["B", "2e", 0.5836, 0.25, 0.1043], ["N", "2e", 0.053, 0.25, 0.5904], ["N", "2e", 0.2694, 0.25, 0.7056], ["N", "2e", 0.4776, 0.25, 0.1606], ["N", "2e", 0.6955, 0.25, 0.0549], ["I", "2e", 0.0792, 0.25, 0.1419], ["I", "2e", 0.6529, 0.25, 0.5966]], "relaxed_in": "r²SCAN", "starting_structure": "a measured one from the Crystallography Open Database"}, "ground_state": {"method": "r²SCAN", "program": "our DFT code", "energy_above_hull_meV_per_atom": 0, "magnetic_order": "none"}, "notes_on_the_results": {"notes": ["The rest of the states lies in shells that aren't named, such as most elements' outer s, or in no orbital, as between the atoms. At the conduction-band bottom it is so large that the named shells are a poor description. Most metals' empty p shells aren't projected on, so their neighbours' counts and shares take in part of that weight."]}, "run_times": {"this_property": ["Our DFT code, r²SCAN single point with density of states, 2 runs (24 atoms, 54 k-points, 390-point k-mesh for the density of states): 69 to 70 s each on 16 vCPUs (AMD EPYC).", "Of these, the runs added for the analysis of the shells (methods run: r²SCAN) used 18 vCPU-minutes.", "Of these, the runs added for the analysis of the band edges (methods run: r²SCAN) used 19 vCPU-minutes.", "A calculation may also rest on runs that weren't added for it."]}}